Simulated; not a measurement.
{"formula": "Mg5VO6", "space_group": "C2/m", "property": "band gap", "method": {"name": "HSE06, without phonons or spin–orbit coupling", "program": "dft", "known_error": "In our tests on seven magnetic oxides of Ti or V, HSE06's gap was 0.9 to 2.2 eV wider than the measured one."}, "notes": ["Whether the gap is direct is judged in the zone of the magnetic cell, which is twice as large as the crystal's primitive cell and folds its bands.", "Excitations within a partly filled d shell can absorb light far below this gap.", "The remaining notes are on the crystal's structure and ground state.", "r²SCAN+U can choose the wrong magnetic order, or give one to a crystal that really has none."], "caution": "The crystal's structure or ground state is in some doubt; see the notes after the results.", "structure": {"cell": {"a": 5.18, "b": 8.975, "c": 5.179, "beta": 109.47}, "sites": [["Mg", "2a", 0, 0, 0], ["Mg", "4g", 0, 0.3336, 0], ["Mg", "4h", 0, 0.1669, 0.5], ["V", "2d", 0, 0.5, 0.5], ["O", "4i", 0.2455, 0, 0.755], ["O", "8j", 0.2457, 0.1698, 0.2471]], "relaxed_in": "r²SCAN+U (U = 1 eV on V)", "starting_structure": "a calculated one from the Alexandria database"}, "values": {"band_gap_eV": 3.25, "gap_type": "indirect", "least_direct_gap_eV": 3.34, "sizes_of_the_largest_moments_within_atomic_spheres_μB": {"V": 2.23}}, "ground_state": {"method": "r²SCAN+U", "program": "dft", "energy_above_hull_meV_per_atom": 10, "band_gap_eV": 2.55, "magnetic_order": "antiferromagnetic"}, "notes_on_the_results": {"notes": ["The remaining notes are on the crystal's structure and ground state.", "The lowest calculated mixture of competing phases rests on the fitted energy of V, with which that metal's compounds are usually off by 0.1 eV for each of its atoms, and seldom by over 0.3. Alloys and other metal-rich compounds of V are left out in r²SCAN+U, and one of them might lower the mixture."]}, "run_times": {"this_property": ["HSE06 single point with band energies (24 atoms, 36 k-points, bands at 3 k-points, spin-polarised): 2.0 min on 16 vCPUs (AMD EPYC)."]}}